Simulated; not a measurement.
{"formula": "Zn2V2O7", "space_group": "C2/c", "property": "core-level shift in X-ray photoemission", "of": {"line": "Zn 2p", "reference": "zinc, in space group 194"}, "method": {"name": "r²SCAN without spin–orbit coupling, with a core electron taken out of one atom in a supercell of 88 atoms, and the valence electrons relaxed (ΔSCF). Our own script subtracts the reference crystal's result", "program": "VASP 6.6.1, with our DFT code and pydefect 0.10.1 for a charged supercell's images", "known_error": "In our tests on 16 lines of oxides with a gap, 11 shifts were 0.4 to 1.5 eV above the measured ones, by 1.1 on average, and the others, which were Ti's and those of the narrow-gap Bi₂O₂Se, were up to 0.8 below them."}, "notes": ["The hole leaves the supercell charged. The screening part includes a correction of +0.47 eV for its periodic images, with the electrons' permittivity of 4.1 to 4.3 that our DFT code gives in r²SCAN.", "Counted from the valence band's top, as the known error's measurements of such crystals are too, a shift tells as much of that top as of the atom's charge. Counted from the Fermi level, as most spectra are, the line would lie higher by up to that top's real distance from the conduction band. The top is r²SCAN's, whose error differs between kinds of state, so a small shift between two crystals with unlike tops may be the functional's.", "A positive shift is a higher binding energy than the reference's. The initial-state part is from the level's depth in the ground state, and the screening part is positive where the hole is screened less well than in the reference. Satellites, vibrations and surfaces are left out.", "The level's depth is from the crystal's own cell, and the screening part from two runs of the supercell with the same settings, with the hole and without. There the hole's atom is a species of its own, and the others may have softer PAW files.", "The reference was calculated at its measured structure.", "The remaining notes are on the crystal's structure and ground state.", "In our tests on thirteen oxides of pentavalent V, the gap in r²SCAN was from 13% narrower than the measured one to 30% wider, and more often wider."], "values": {"binding_energy_from_the_valence_band_top_eV": 1019.38, "binding_energy_shift_eV": -2.42, "initial_state_part_eV": -4.32, "screening_part_eV": 1.89, "counted_from": "the valence band's top", "reference_counted_from": "the Fermi level"}, "structure": {"cell": {"a": 7.466, "b": 8.264, "c": 10.099, "beta": 111.62}, "sites": [["Zn", "8f", 0.1774, 0.0744, 0.4792], ["V", "8f", 0.2439, 0.2546, 0.7937], ["O", "4e", 0, 0.6887, 0.25], ["O", "8f", 0.1108, 0.0962, 0.1048], ["O", "8f", 0.2151, 0.2704, 0.3617], ["O", "8f", 0.2162, 0.4167, 0.1143]], "relaxed_in": "r²SCAN", "starting_structure": "a calculated one from the Materials Project"}, "ground_state": {"method": "r²SCAN", "program": "our DFT code", "energy_above_hull_meV_per_atom": 0, "magnetic_order": "none"}, "run_times": {"this_property": ["Our DFT code, r²SCAN DFPT permittivity and Born charges with their ground state (22 atoms, 72 k-points): 3.2 min on 16 vCPUs (AMD EPYC).", "pydefect, image-charge correction: 2 s on 4 vCPUs (AMD EPYC).", "Its runs, timed or not, include those on its reference."]}}